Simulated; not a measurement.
{"formula": "Ba3SrU2O9", "space_group": "C2", "property": "relaxed structure and formation energy", "method": {"name": "r²SCAN+U (U = 1 eV on uranium)", "program": "dft", "known_error": "On oxides and halides of Ce and uranium in our tests, it missed measured formation enthalpies by 0.04 eV per atom on average."}, "notes": ["The values with spin–orbit coupling rest on a further run, with no atom moved and the spins started along c. All the others leave it out.", "The hull is built from a list of measured and predicted phases of these elements, in the same method. Most of those were relaxed by a learned potential and then loosely by DFT, which in a few left the potential's cell as it was.", "The energies of the metals with a U, and of O₂, F₂ and Cl₂, each have a shift that is fitted to measured formation enthalpies.", "A label such as Ba1 counts that element's sites, in the structure's order.", "The formation energy is relative to bcc Ba, fcc Sr (ferromagnetic in r²SCAN, unlike the real metal; the moments lower that metal by about 8 meV per Sr atom), uranium's fitted energy and O₂'s fitted energy.", "The moments on uranium are the spins alone, without the orbital moment, which opposes the spin and is usually as large or larger. The real moments on uranium, and their order, may be quite different, or they may vanish.", "Uranium has no stable isotope, so this crystal is radioactive.", "The formation energy isn't corrected for spin–orbit coupling.", "In our tests on UO₂, CeO₂ and CeF₃, the gap in r²SCAN+U was about 1 to 3 eV too narrow (against the measured gaps in Chen and Kaltsoyannis, J. Phys. Chem. C 126, 11426, 2022; Lukens et al., Chemical Science, 2023; and Itoh et al., Journal of Luminescence, 2009).", "With spin–orbit coupling a gap in r²SCAN+U is usually too narrow, so it needn't be nearer the real one than the gap without.", "r²SCAN+U can choose the wrong magnetic order, or give one to a crystal that really has none."], "caution": "Some of these results are doubtful; see the notes after them.", "values": {"formation_energy_eV_per_atom": -3.429, "energy_above_hull_meV_per_atom": 0, "band_gap_eV": 2.64, "gap_is_direct": false, "least_direct_gap_eV": 2.66, "density_g_per_cm3": 7.16, "volume_Å3_per_atom": 17.32, "magnetic_order": "antiferromagnetic", "kind_of_order_is_decided_in_this_method": true, "net_moment_μB_per_formula_unit": 0.0, "band_gap_with_spin_orbit_eV": 2.28, "dimensions_of_bonding": 3, "is_polar": true, "nearest_neighbours_Å": {"U–O": 2.08, "Sr–O": 2.45, "Ba–O": 2.66}, "neighbours": {"Ba1": "12 O (7 at 2.72 to 2.93 and 5 at 3.44 to 3.57 Å) [distorted BaO₁₂ cuboctahedron]", "Ba2": "11 O at 2.66 to 3.55 Å [1 more O at 3.69 Å]", "Sr": "6 O (4 at 2.45 and 2 at 2.46 Å) [SrO₆ octahedron, angles 77 to 111°]", "U": "6 O at 2.08 to 2.26 Å [UO₆ octahedron, angles 86 to 94°]", "O1": "2 U at 2.26 Å (155° apart) and 3 Ba (1 at 2.72 and 2 at 3.19 Å)", "O2": "1 U at 2.11 Å, 1 Sr at 2.46 Å and 4 Ba at 2.82 to 3.41 Å", "O3": "1 U at 2.09 Å, 1 Sr at 2.45 Å and 4 Ba (2 at 2.80 to 2.82 and 2 at 3.44 to 3.52 Å)", "O4": "1 U at 2.08 Å, 1 Sr at 2.45 Å and 3 Ba (1 at 2.66, 1 at 2.89 and 1 at 3.50 Å)", "O5": "2 U at 2.21 and 2.24 Å (158° apart) and 3 Ba (1 at 2.79, 1 at 2.88 and 1 at 3.44 Å)"}, "shortest_distances_of_other_pairs_Å": {"Ba–U": 3.75, "Ba–Sr": 3.75}, "lowest_mixture_of_other_formulas": [{"formula": "Ba2U2O7", "space_group": "Imma", "share_of_atoms": 0.367, "formation_energy_eV_per_atom": -3.538, "structure_is_from": "the Materials Project"}, {"formula": "Ba2SrUO6", "space_group": "P2_1/c", "share_of_atoms": 0.333, "formation_energy_eV_per_atom": -3.35, "structure_is_from": "the Materials Project"}, {"formula": "Ba2UO4", "space_group": "Pbam", "share_of_atoms": 0.233, "formation_energy_eV_per_atom": -3.29, "structure_is_from": "Alexandria"}, {"formula": "SrO", "space_group": "Fm-3m", "share_of_atoms": 0.067, "formation_energy_eV_per_atom": -3.05, "structure_is_from": "the Materials Project"}], "energy_above_that_mixture_meV_per_atom": -44}, "structure": {"cell": {"a": 10.698, "b": 6.29, "c": 7.72, "beta": 90.43}, "sites": [["Ba", "2a", 0, 0, 0], ["Ba", "4c", 0.1605, 0.4847, 0.66], ["Sr", "2b", 0, 0.9778, 0.5], ["U", "4c", 0.1705, 0.4892, 0.1616], ["O", "2a", 0, 0.568, 0], ["O", "4c", 0.0668, 0.2617, 0.3013], ["O", "4c", 0.131, 0.717, 0.3501], ["O", "4c", 0.1638, 0.9018, 0.7151], ["O", "4c", 0.2168, 0.2432, 0.9675]], "relaxed_in": "r²SCAN+U (U = 1 eV on uranium)", "before_relaxation": {"source": "a guess, made by putting other elements into another crystal's structure, and relaxing or resizing it with learned potentials", "space_group": "P1", "cell": {"a": 6.222, "b": 6.245, "c": 7.684, "alpha": 89.93, "beta": 89.76, "gamma": 60.4}, "sites": [["Ba", "1a", 0, 0, 0], ["Ba", "1a", 0.3219, 0.3516, 0.348], ["Ba", "1a", 0.6662, 0.6771, 0.6877], ["Sr", "1a", 0.3365, 0.3367, 0.8467], ["U", "1a", 0.6635, 0.6741, 0.1846], ["U", "1a", 0.9953, 0.0123, 0.5066], ["O", "1a", 0.099, 0.6915, 0.6548], ["O", "1a", 0.2337, 0.0926, 0.646], ["O", "1a", 0.3054, 0.7954, 0.3245], ["O", "1a", 0.4676, 0.9558, 0.0066], ["O", "1a", 0.5907, 0.4324, 0.0432], ["O", "1a", 0.7081, 0.2196, 0.6781], ["O", "1a", 0.7488, 0.9198, 0.3495], ["O", "1a", 0.8754, 0.3661, 0.3659], ["O", "1a", 0.9944, 0.5694, 0.049]]}}, "notes_on_the_results": {"notes": ["One compound that might be among its lowest competing phases, Ba₁₇U₁₁O₄₂ (from the Materials Project, space group P-1, with 70 atoms in its primitive cell), went uncalculated, so the energy above the hull may be too low.", "DFT reaches this structure both by itself and after a learned potential has taken the relaxation's first steps. No distortion of lower symmetry was looked for, except any that an order of spins or orbitals brings, so the crystal may be unstable against one.", "The crystal's relaxation began in space group P1 with 15 atoms in the primitive cell, and ended within 0.03 Å of the higher symmetry of space group C2.", "Through its 12 O, Ba1 shares faces with 6 Ba, 2 Sr and 6 U, and corners with 12 Ba. Through its 11 O, Ba2 shares faces with 6 Ba, 2 Sr and 4 U, edges with 1 Sr and 1 U, and corners with 10 Ba. Through its 6 O, Sr shares faces with 6 Ba, edges with 2 Ba, and corners with 6 U. Through its 6 O, U shares faces with 7 Ba, an edge with 1 Ba, and corners with 3 Sr and 3 U (U–O–U 155 to 158°).", "No other structure of this formula was found to lie lower.", "Occupations of the f shells' natural orbitals, out of 1 for each spin, with U = 1 eV on uranium: U, majority 1.00, 0.24, 0.23, 0.22, 0.09, 0.08 × 2 and minority 0.18, 0.17 × 2, 0.08 × 3, 0.00. These 5f orbitals are found without spin–orbit coupling, which would mix them, so the real states are combinations of them.", "The electrons with a U may settle in several states, and this is the lowest that a search found in this cell.", "The band gap is indirect, from the zone-boundary point k = (1, 0, 0) to the zone-boundary point k = (0, 0, 0.5). The least direct gap lies at Γ. Here k is in the reciprocal axes of the conventional cell."]}, "run_times": {"relaxation_and_ground_state": ["The learned potential PET-OMat, first guess at the structure, which DFT may not use (15 atoms): 10 s on 4 vCPUs (AMD EPYC).", "r²SCAN+U single point, 17 runs (spin-polarised): from 13 s (15 atoms, 48 k-points, light settings) to 1.7 min (15 atoms, 144 k-points) on 16 vCPUs, summing to 11 min.", "r²SCAN+U single point, 3 runs (15 atoms, light settings): from 28 s (48 k-points) to 76 s (3×3×3 k-mesh, spin-polarised) on 4 vCPUs (Intel Xeon), summing to 2.6 min.", "r²SCAN+U search for the lowest filling of the orbitals, 3 runs (15 atoms, 12 k-points, spin-polarised, light settings): 31 s to 3.4 min each on 4 vCPUs (Intel Xeon), summing to 7.2 min.", "r²SCAN+U relaxation, 5 runs (15 atoms, spin-polarised): from 60 s (32 k-points, 4 steps) to 5.5 min (48 k-points, 10 steps) on 16 vCPUs, summing to 12 min.", "r²SCAN+U single point with band energies, 3 runs (15 atoms, spin-polarised): from 20 s (32 k-points, bands at 17 k-points) to 2.3 min (144 k-points, bands at 52 k-points) on 16 vCPUs, summing to 4.1 min.", "r²SCAN+U+SOC single point with band energies, 2 runs (15 atoms, 32 k-points): 5.9 min (bands at 17 k-points) and 11 min (with a search for the band edges over many further k-points) on 16 vCPUs.", "Together these used 13 vCPU-hours."]}}